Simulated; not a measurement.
{"formula": "ZnO", "space_group": "R3m", "property": "large polarons", "method": {"name": "r²SCAN, by Fröhlich's model and Feynman's solution of it, from the band masses, the Born charges and the vibrations at Γ", "program": "dft", "known_error": "In our tests on six simple semiconductors and halides, the electrons' coupling lay within 20% of the value that follows from measurements in five (listed by Devreese, arXiv:cond-mat/0004497) and was half of it in CuCl (whose measured phonon we took from memory), and holes, edges of d or f bands and compounds of Pb, Bi or Po weren't tested."}, "notes": ["Masses are in electron masses, at the polar phonons' energy from each band edge, and α is the Fröhlich coupling. The model leaves out short-range forces, which can trap a carrier whatever its α.", "The remaining notes are on the crystal's structure and ground state.", "The gap of an oxide of Zn, Cd, In or tetravalent Sn in r²SCAN is often half the real one."], "caution": "Some of these results are doubtful; see the notes after them.", "values": {"electron_frohlich_coupling": 0.722, "electron_polaron_binding_meV": 51, "electron_polaron_mass_m_e": 0.23, "hole_frohlich_coupling": 2.03, "hole_polaron_binding_meV": 145, "hole_polaron_mass_m_e": 2.9, "mean_longitudinal_polar_phonon_meV": 70}, "structure": {"cell": {"a": 3.229, "c": 23.531}, "sites": [["Zn", "3a", 0, 0, 0], ["Zn", "3a", 0, 0, 0.2221], ["Zn", "3a", 0, 0, 0.4444], ["O", "3a", 0, 0, 0.0839], ["O", "3a", 0, 0, 0.3062], ["O", "3a", 0, 0, 0.5283]], "relaxed_in": "r²SCAN", "starting_structure": "a calculated one from the Open Quantum Materials Database"}, "ground_state": {"method": "r²SCAN", "program": "dft", "energy_above_hull_meV_per_atom": 0, "magnetic_order": "none"}, "notes_on_the_results": {"notes": ["ε∞ is 4.42 and ε₀ is 9.16, and 1/ε∞ − 1/ε₀, as a mean over directions, is 0.117. The longitudinal polar modes that screen most lie at about 70 meV.", "Electrons, at Γ: the conductivity mass is 0.20, and α uses ⟨√m⟩² = 0.19. Summed over the polar modes, α is 0.72, and with a mean phonon of 70 meV the length √(ħ/2mω) is 16.8 Å. The polaron is bound by 50.7 meV, and its mass is 0.23.", "Holes, at Γ: the conductivity mass is 1.9, and α uses ⟨√m⟩² = 1.5, over 2 bands. Summed over the polar modes, α is 2.03, and with a mean phonon of 70 meV the length √(ħ/2mω) is 6.0 Å. The polaron is bound by 145 meV, and its mass is 2.9. The bands' mixing, which is left out, would make the polaron heavier. By direction and band, the masses run from about 0.30 to 3.4 or more, so one mass stands for them only roughly.", "Each band within 0.12 eV of an edge is calculated out to 0.4 Å⁻¹ from it, and interpolated smoothly between the calculated directions. The conductivity mass is from the carriers' mean squared speed in those bands, by Boltzmann's weights. Their kT is set to two fifths of the phonons' energy, so that a parabolic band's current would be carried at that energy.", "For the coupling and the range of masses, a band is taken as a parabola in each direction, which understates α and the polaron's mass where it flattens further out. Where it doesn't reach the phonons' energy, the parabola is fitted where it comes nearest to that, and is rough. In the coupling, a split-off band counts by its Boltzmann factor at 300 K, or is left out if it's over 0.04 eV away and flat in some direction. A polaron's mass is the conductivity mass times the factor that Feynman's whole solution gives for the ellipsoid that best fits its band.", "With so narrow a calculated gap, ε∞ and a light band's mass can be far off, and the polarons' values with them."]}, "run_times": {"this_property": ["r²SCAN DFPT Γ-point phonons, permittivity and Born charges with their ground state (6 atoms, 432 k-points, 1,024-point k-mesh for the density and further k-points of its own for the field's response): 48 s on 16 vCPUs (AMD EPYC).", "r²SCAN single point with band energies (6 atoms, 144 k-points, bands at 56 k-points): 8 s on 4 vCPUs (AMD EPYC).", "Together these used 13 vCPU-minutes."]}}